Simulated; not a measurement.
{"formula": "PdAu3", "space_group": "Pm-3m", "property": "relaxed structure and ground state", "method": {"name": "PBE+D3", "program": "dft", "in_general": "The crystal is relaxed with density functional theory in a plane-wave PAW code, using PBE+D3, with spin. That is PBE, a GGA functional, with the D3(BJ) correction for dispersion forces. DFT starts from a learned potential's guess (PET-MAD or PET-OMat) where that lies near the starting structure, and from the starting structure too where the guess goes far. A few collinear magnetic orders are tried wherever a moment survives, and the relaxation keeps the starting symmetry unless such an order lowers it. All this is at 0 K, for perfectly ordered crystals, without zero-point energy, spin–orbit coupling or a Hubbard U.", "caveats": ["It usually exists as a random alloy. This is an ordered model of it, of the Cu₃Au type."]}, "structure": {"cell": {"a": 4.045}, "sites": [["Pd", "1a", 0, 0, 0], ["Au", "3c", 0, 0.5, 0.5]], "relaxed_in": "PBE+D3", "starting_structure": "a calculated one from the Materials Project", "before_relaxation": {"space_group": "Pm-3m", "cell": {"a": 4.071}, "sites": [["Pd", "1a", 0, 0, 0], ["Au", "3c", 0, 0.5, 0.5]]}}, "values": {"volume_Å3_per_atom": 16.55, "density_g_per_cm3": 17.49, "formation_energy_eV_per_atom": -0.079, "band_gap_eV": 0.0, "magnetic_order": "none"}, "notes_on_the_results": {"notes": ["Relaxed PdAu₃: space group Pm-3m, 4 atoms in the primitive cell, 16.55 Å³ per atom, 17.49 g/cm³", "Neighbours: Pd has 12 Au at 2.86 Å [cuboctahedron]. Au has 4 Pd at 2.86 Å and 8 Au at 2.86 Å [cuboctahedron].", "Formation energy: −0.079 eV per atom, from fcc Pd (space group Fm-3m) and fcc Au (space group Fm-3m).", "Magnetism: no moments. No lower state came from starting with parallel spins.", "Band gap (PBE+D3): none, so it is a metal. The density of states at the Fermi level, averaged over about 0.1 eV, is 0.35 per eV per atom."]}, "run_times": {"this_calculation": ["The learned potential PET-MAD, first guess at the structure, which DFT may not use (4 atoms): 17 s on 4 vCPUs (AMD EPYC).", "PBE+D3 single point, 4 runs (4 atoms): from 3 s (128 k-points, spin-polarised) to 3 s (500 k-points, spin-polarised, light settings) on 4 vCPUs (AMD EPYC), summing to 12 s.", "PBE+D3 relaxation, 2 runs (4 atoms, 5 steps): 3 s (9×9×9 k-mesh) and 7 s (3,456 k-points) on 4 vCPUs (AMD EPYC).", "PBE+D3 single point with band energies (4 atoms, 686 k-points, bands at 140 k-points): 4 s on 4 vCPUs (Intel Xeon).", "s-dftd3, D3 dispersion energies at several volumes (4 atoms): 1 s on 4 vCPUs (Intel Xeon).", "Together these used 2.9 vCPU-minutes."]}}